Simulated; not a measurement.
{"formula": "Cu15Nb2V3S20", "space_group": "P-42m", "property": "band gap", "method": {"name": "HSE06, without phonons or spin–orbit coupling, but for the values that name the coupling", "program": "dft", "known_error": "In our tests on nine compounds of Cu with an early transition metal, HSE06 was usually too wide, by 0.3 eV on average, and in two such oxides of Ag it was within 0.25."}, "notes": ["Whether the gap is direct is left open, since the calculated cell is nearly 5 copies of a smaller one, whose bands it folds together."], "structure": {"cell": {"a": 5.422, "c": 27.085}, "sites": [["Cu", "1a", 0, 0, 0], ["Cu", "2f", 0.5, 0, 0.5], ["Cu", "2g", 0, 0, 0.2034], ["Cu", "2g", 0, 0, 0.4011], ["Cu", "4m", 0, 0.5, 0.1015], ["Cu", "4m", 0, 0.5, 0.302], ["Nb", "2g", 0, 0, 0.1016], ["V", "1c", 0, 0, 0.5], ["V", "2g", 0, 0, 0.3021], ["S", "4n", 0.2351, 0.2351, 0.2553], ["S", "4n", 0.2353, 0.2353, 0.4533], ["S", "4n", 0.2353, 0.2353, 0.6512], ["S", "4n", 0.245, 0.245, 0.0519], ["S", "4n", 0.2454, 0.2454, 0.8489]], "relaxed_in": "r²SCAN", "starting_structure": "a calculated one from the Materials Project"}, "values": {"band_gap_eV": 2.06, "gap_type": null, "least_direct_gap_eV": null, "band_gap_with_spin_orbit_eV": 2.04}, "ground_state": {"method": "r²SCAN", "program": "dft", "energy_above_hull_meV_per_atom": 1, "band_gap_eV": 1.21, "magnetic_order": "none"}, "notes_on_the_results": {"notes": ["The gap with spin–orbit coupling is HSE06's, less the 0.02 eV that the coupling takes from the gap in r²SCAN on this structure."]}, "run_times": {"this_property": ["HSE06 single point with band energies (40 atoms, 16 k-points, bands at 3 k-points): 92 s on 32 vCPUs (Intel Xeon).", "r²SCAN+SOC single point with band energies (40 atoms, 25 k-points, with a search for the band edges over many further k-points): 3.5 min on 16 vCPUs (AMD EPYC).", "Together these used 1.8 vCPU-hours.", "Of these, the runs added for a study of the band edges with spin–orbit coupling (methods run: r²SCAN+SOC) used 56 vCPU-minutes.", "A calculation may also rest on runs that weren't added for it."]}}